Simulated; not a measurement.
{"material": "amorphous SiO₂/largely crystalline HfO₂ with an oxide layer of 75% Ti and 25% V", "family": "dipole layers between amorphous silica and largely crystalline hafnia", "design": {"dopant": "V", "codopant": "Ti", "share": 75}, "added_cations_1e14_per_cm2": {"Ti": 5.44, "V": 1.81}, "method": "Learned potentials made this structure. NEP89 quenched the two films, and PET-MAD relaxed them, and then, with every mass set to 25 u, melted the middle of the stack at 5000 K, held it at 3200 K for 4.5 ps, cooled it to 1400 K in 9 ps and then to 100 K, and relaxed it. r²SCAN at 500 eV (PAW, Γ point, dipole correction) then relaxed it for up to 12 steps, towards 0.12 eV/Å. Atoms tagged 0 stayed where the potentials put them, and those tagged 2 moved as one body. The undoped stacks' and crystalline oxides' values were calculated beforehand in the DFT code, with the same PAW files. A threshold shift is the vacuum step of a blank, which is the same stack with a layer of HfO₂, less this stack's.", "check_against_measurements": "This method missed its check: for six elements, differences between mean shifts were 0.32 V off, where 0.25 was allowed and predicting no change gives 0.44. That supports a large change's direction, and not its size. The other quantities are unchecked. Measured with Ti alone, in other stacks: about +0.25 V for 1 nm of its oxide (Maeng et al., Applied Physics Letters 96, 082905, 2010). No measured shift was compared for V.", "limits": "There is no silicon channel, gate metal or fixed charge, and the layer was put at the interface by hand. The potentials have no explicit long-range electrostatics. PET-MAD's energies favour large dipoles more than r²SCAN's do, so it probably exaggerates differences between layers. The slab's free faces can set its gap. The melt's height is fixed by an assumed volume for each oxide, which the added thickness mostly repeats.", "note": "This is one small glass. Its step scatters from glass to glass by 0.6 to 1.2 V, depending on the layer, so only the mean of many is a prediction. A state's shares are as the DFT code divides it among the atoms, and another division would give other shares.", "zero_of_the_shifts": "The blank only adds HfO₂ to HfO₂, which should shift nothing, yet its vacuum step lies 0.26 ± 0.05 V from that of the stack with no layer, for an unknown cause. So the zero of these shifts is unsure by about that much, and those from the blank were mostly more negative than the measured ones. This layer's mean shift is negative from the blank and positive from the stack with no layer, so the calculation doesn't show which way it moves a threshold.", "threshold_shift_of_all_cells_V": {"mean": -0.18, "standard_error": 0.066, "cells": 126, "mean_from_the_stack_with_no_layer": 0.095}, "r2SCAN": {"vacuum_step_hafnia_less_silica_eV": -0.864, "slab_gap_eV": 2.258, "highest_filled_state_shares": {"O": 0.95, "Si": 0.0, "Hf": 0.04, "Ti": 0.01, "V": 0.0}, "lowest_empty_state_shares": {"O": 0.25, "Si": 0.0, "Hf": 0.02, "Ti": 0.07, "V": 0.66}, "threshold_shift_V": -0.966, "largest_force_left_eV_per_angstrom": 0.077, "dopants": {"Ti": {"effective_coordination_number": 4.2, "oxygen_bond_angstrom": 1.864, "share_of_its_oxygens_on_Si": 0.35, "share_of_its_oxygens_on_Hf": 0.69}, "V": {"effective_coordination_number": 4.73, "oxygen_bond_angstrom": 1.782, "share_of_its_oxygens_on_Si": 0.2, "share_of_its_oxygens_on_Hf": 0.6}}, "Si_O_Si_bridges": 42, "oxygens_on_one_Si": 13, "O_O_bonds": 0}, "structure_from_the_learned_potentials": {"cell_angstrom": [10.5, 10.5, 29.0], "elements": "O O Si O O Si O O O O Si Si O Si O O Si Si Si O Si O O O Si Si O O O O Si Si O O O O Si O O O O O Si O Si Si O Si O O O O Si O O O O O O O O Si O Si Si Si O O Si O O O O O Hf O O O O O O Hf Hf Hf Hf O Hf Hf O O O O O O O Hf O Hf O O O O O O Hf O Hf Hf O O Hf O Hf O O O O O Hf Hf Hf O O Hf O O O Hf O O O Hf Hf O O Hf O O O O Hf Hf O O O O Ti Ti O O V Ti O O O O O O Ti O O Ti Ti O O O V O O", "tags": "1001110011011110011100101001010001101000000101000011000101100111111101012112212121111221111122222121122112221122212211111111222211122122121122221111111111111111111111111", "positions_angstrom": [[10.354, 10.147, 12.814], [4.109, 6.675, 7.312], [1.584, 4.051, 7.835], [6.338, 8.517, 11.387], [7.743, 6.389, 10.314], [2.661, 3.144, 10.576], [2.352, 7.379, 5.558], [8.678, 5.124, 7.452], [3.354, 1.896, 9.858], [6.327, 0.785, 18.134], [1.629, 8.667, 6.279], [7.495, 7.378, 11.595], [0.536, 7.612, 12.748], [1.873, 8.633, 9.515], [5.793, 7.634, 18.194], [1.655, 8.47, 7.905], [7.398, 9.168, 8.368], [3.412, 7.099, 11.532], [6.724, 5.54, 14.153], [3.838, 3.984, 11.261], [3.836, 0.393, 6.136], [2.869, 3.189, 7.367], [4.806, 6.339, 11.264], [0.127, 3.354, 7.67], [5.11, 4.803, 11.72], [7.943, 5.652, 6.088], [7.91, 9.407, 5.268], [0.547, 8.937, 10.429], [6.96, 10.434, 7.448], [2.557, 7.294, 10.169], [5.672, 6.67, 7.731], [6.789, 10.482, 5.827], [5.194, 10.15, 5.586], [2.911, 9.837, 9.723], [3.572, 8.521, 12.27], [5.534, 3.272, 6.493], [10.316, 8.831, 11.889], [0.074, 8.82, 5.791], [6.182, 8.06, 8.427], [6.534, 6.389, 6.4], [7.602, 4.289, 5.215], [2.514, 9.981, 5.885], [3.943, 3.288, 6.137], [5.332, 0.195, 10.16], [9.007, 8.393, 5.994], [6.628, 10.042, 10.909], [3.984, 0.674, 7.742], [2.973, 6.073, 6.306], [8.116, 2.613, 7.118], [3.692, 1.853, 5.383], [3.012, 0.612, 13.384], [1.816, 4.034, 9.49], [9.042, 3.619, 7.966], [3.614, 4.779, 5.483], [7.008, 1.477, 5.182], [6.4, 4.221, 10.967], [8.846, 6.849, 5.441], [1.851, 2.57, 11.861], [3.466, 3.121, 14.005], [8.65, 8.45, 7.592], [5.913, 5.393, 8.699], [3.942, 0.508, 9.354], [0.836, 7.658, 17.928], [2.376, 2.142, 13.356], [6.834, 0.532, 13.713], [7.156, 4.971, 9.758], [8.839, 8.249, 11.754], [8.347, 3.853, 9.434], [7.038, 2.917, 5.952], [7.778, 9.839, 9.77], [1.665, 5.462, 7.057], [7.223, 0.441, 12.128], [0.338, 6.011, 23.811], [8.637, 3.97, 18.109], [4.964, 2.555, 18.522], [7.978, 7.752, 21.802], [5.258, 0.757, 21.998], [5.464, 4.761, 13.318], [8.023, 2.5, 23.757], [6.465, 9.506, 19.943], [0.333, 2.511, 23.816], [4.998, 9.677, 18.548], [2.293, 7.942, 19.628], [10.322, 5.948, 18.337], [10.083, 2.492, 18.208], [0.331, 9.513, 23.818], [6.731, 4.251, 23.384], [7.701, 7.862, 19.57], [3.813, 9.435, 20.214], [3.732, 0.803, 18.415], [6.518, 6.094, 19.972], [3.786, 4.305, 18.562], [7.978, 4.249, 21.799], [8.023, 9.497, 23.763], [5.258, 4.256, 21.994], [1.48, 7.762, 23.388], [0.008, 0.759, 22.0], [2.223, 4.047, 19.712], [2.728, 7.768, 21.802], [9.847, 5.31, 16.365], [4.323, 6.244, 17.033], [7.978, 0.748, 21.804], [5.258, 7.76, 21.996], [9.134, 2.433, 20.117], [1.802, 8.477, 16.369], [0.006, 7.761, 22.002], [4.142, 2.507, 22.283], [6.729, 7.752, 23.387], [9.122, 2.41, 13.713], [6.528, 2.56, 19.873], [1.478, 0.761, 23.392], [8.028, 5.996, 23.757], [9.394, 2.506, 22.286], [9.946, 2.48, 16.139], [5.582, 2.505, 23.811], [2.774, 9.513, 23.762], [4.775, 2.485, 16.511], [1.543, 6.856, 15.178], [7.879, 5.242, 16.646], [10.138, 0.718, 14.49], [7.571, 4.319, 19.789], [1.32, 2.068, 19.373], [8.338, 6.674, 17.932], [7.81, 0.665, 19.731], [2.729, 4.259, 21.798], [2.779, 6.012, 23.752], [2.776, 2.514, 23.76], [9.396, 6.005, 22.285], [1.382, 9.762, 19.706], [6.196, 4.511, 15.513], [3.722, 2.487, 20.234], [9.392, 9.508, 22.289], [6.727, 0.752, 23.389], [9.184, 5.938, 20.129], [5.585, 6.005, 23.808], [4.146, 6.008, 22.28], [1.473, 6.028, 19.795], [0.008, 4.256, 22.0], [3.996, 6.419, 19.95], [8.799, 0.938, 17.914], [1.483, 4.259, 23.386], [4.141, 9.509, 22.287], [5.581, 9.504, 23.815], [2.729, 0.766, 21.805], [6.188, 4.539, 18.152], [5.656, 9.898, 13.818], [3.917, 9.589, 13.675], [9.793, 3.68, 14.687], [5.719, 9.497, 16.525], [7.174, 6.516, 12.893], [1.259, 6.316, 13.604], [2.478, 0.668, 19.849], [8.005, 9.073, 17.718], [3.262, 8.57, 17.841], [6.195, 1.944, 14.094], [6.495, 6.845, 15.309], [8.245, 4.913, 14.521], [3.631, 8.522, 15.192], [7.485, 10.393, 16.824], [8.98, 9.474, 20.18], [0.789, 4.173, 18.267], [5.083, 3.135, 14.915], [5.179, 7.725, 16.253], [8.011, 0.134, 14.853], [1.074, 2.099, 14.286], [0.688, 9.928, 15.696], [5.022, 5.915, 18.639], [2.686, 6.096, 12.63], [0.457, 4.854, 13.646]]}, "structure_after_r2SCAN": {"cell_angstrom": [10.5, 10.5, 29.0], "elements": "O O Si O O Si O O O O Si Si O Si O O Si Si Si O Si O O O Si Si O O O O Si Si O O O O Si O O O O O Si O Si Si O Si O O O O Si O O O O O O O O Si O Si Si Si O O Si O O O O O Hf O O O O O O Hf Hf Hf Hf O Hf Hf O O O O O O O Hf O Hf O O O O O O Hf O Hf Hf O O Hf O Hf O O O O O Hf Hf Hf O O Hf O O O Hf O O O Hf Hf O O Hf O O O O Hf Hf O O O O Ti Ti O O V Ti O O O O O O Ti O O Ti Ti O O O V O O", "tags": "1001110011011110011100101001010001101000000101000011000101100111111101012112212121111221111122222121122112221122212211111111222211122122121122221111111111111111111111111", "positions_angstrom": [[10.136, 10.187, 12.773], [4.109, 6.675, 7.312], [1.584, 4.051, 7.835], [6.214, 8.492, 11.313], [7.702, 6.357, 10.329], [2.527, 3.102, 10.544], [2.352, 7.379, 5.558], [8.678, 5.124, 7.452], [3.208, 1.86, 9.818], [5.8, 0.75, 18.039], [1.629, 8.667, 6.279], [7.367, 7.364, 11.573], [0.44, 7.678, 12.713], [1.749, 8.647, 9.521], [5.308, 7.599, 18.1], [1.655, 8.47, 7.905], [7.398, 9.168, 8.368], [3.216, 7.046, 11.5], [6.414, 5.532, 14.065], [3.727, 3.895, 11.222], [3.836, 0.393, 6.136], [2.869, 3.189, 7.367], [4.604, 6.305, 11.144], [0.127, 3.354, 7.67], [4.958, 4.787, 11.617], [7.943, 5.652, 6.088], [7.91, 9.407, 5.268], [0.402, 8.994, 10.394], [6.96, 10.434, 7.448], [2.345, 7.267, 10.156], [5.672, 6.67, 7.731], [6.789, 10.482, 5.827], [5.194, 10.15, 5.586], [2.817, 9.823, 9.726], [3.405, 8.476, 12.216], [5.534, 3.272, 6.493], [10.164, 8.869, 11.857], [0.074, 8.82, 5.791], [6.182, 8.06, 8.427], [6.534, 6.389, 6.4], [7.602, 4.289, 5.215], [2.514, 9.981, 5.885], [3.943, 3.288, 6.137], [5.238, 0.192, 10.127], [9.007, 8.393, 5.994], [6.513, 10.022, 10.873], [3.984, 0.674, 7.742], [2.973, 6.073, 6.306], [8.116, 2.613, 7.118], [3.692, 1.853, 5.383], [2.756, 0.61, 13.321], [1.755, 4.06, 9.475], [9.042, 3.619, 7.966], [3.614, 4.779, 5.483], [7.008, 1.477, 5.182], [6.3, 4.216, 10.945], [8.846, 6.849, 5.441], [1.632, 2.546, 11.771], [3.122, 3.168, 13.924], [8.65, 8.45, 7.592], [5.913, 5.393, 8.699], [3.847, 0.489, 9.341], [0.387, 7.589, 17.796], [2.087, 2.123, 13.285], [6.538, 0.52, 13.661], [7.122, 4.944, 9.766], [8.702, 8.236, 11.77], [8.318, 3.843, 9.427], [7.038, 2.917, 5.952], [7.719, 9.847, 9.781], [1.665, 5.462, 7.057], [7.04, 0.423, 12.117], [-0.282, 5.98, 23.714], [8.121, 3.902, 17.991], [4.435, 2.527, 18.42], [7.358, 7.721, 21.705], [4.637, 0.726, 21.9], [5.194, 4.769, 13.224], [7.402, 2.469, 23.66], [5.908, 9.468, 19.843], [-0.288, 2.48, 23.719], [4.462, 9.65, 18.439], [1.762, 7.906, 19.524], [9.837, 5.927, 18.274], [9.572, 2.437, 18.124], [-0.29, 9.482, 23.72], [6.11, 4.22, 23.287], [7.15, 7.83, 19.472], [3.252, 9.414, 20.11], [3.192, 0.773, 18.308], [5.952, 6.046, 19.859], [3.263, 4.297, 18.462], [7.358, 4.218, 21.702], [7.402, 9.466, 23.666], [4.637, 4.225, 21.897], [0.86, 7.731, 23.291], [-0.613, 0.728, 21.903], [1.694, 4.014, 19.618], [2.108, 7.737, 21.704], [9.431, 5.276, 16.306], [3.893, 6.211, 16.888], [7.358, 0.717, 21.707], [4.637, 7.729, 21.899], [8.559, 2.418, 20.025], [1.398, 8.396, 16.257], [-0.615, 7.73, 21.904], [3.522, 2.476, 22.186], [6.108, 7.721, 23.29], [8.791, 2.43, 13.656], [5.962, 2.523, 19.784], [0.858, 0.73, 23.294], [7.407, 5.965, 23.66], [8.773, 2.475, 22.188], [9.625, 2.412, 16.058], [4.961, 2.474, 23.714], [2.153, 9.482, 23.664], [4.345, 2.448, 16.402], [1.227, 6.71, 15.123], [7.458, 5.209, 16.559], [9.826, 0.728, 14.464], [7.046, 4.262, 19.676], [0.767, 2.023, 19.298], [7.86, 6.638, 17.847], [7.25, 0.635, 19.631], [2.109, 4.228, 21.701], [2.158, 5.98, 23.655], [2.156, 2.484, 23.663], [8.775, 5.974, 22.188], [0.834, 9.718, 19.554], [5.832, 4.48, 15.438], [3.158, 2.462, 20.123], [8.771, 9.477, 22.192], [6.107, 0.72, 23.291], [8.617, 5.89, 20.041], [4.965, 5.974, 23.711], [3.525, 5.977, 22.182], [0.93, 5.996, 19.733], [-0.613, 4.225, 21.903], [3.446, 6.409, 19.824], [8.26, 0.928, 17.822], [0.863, 4.228, 23.289], [3.521, 9.478, 22.19], [4.96, 9.474, 23.718], [2.108, 0.734, 21.708], [5.66, 4.481, 18.06], [5.382, 9.862, 13.747], [3.633, 9.566, 13.623], [9.464, 3.685, 14.623], [5.25, 9.469, 16.436], [6.942, 6.516, 12.845], [1.016, 6.266, 13.513], [1.93, 0.616, 19.742], [7.518, 9.036, 17.628], [2.777, 8.531, 17.74], [5.855, 1.917, 14.024], [6.119, 6.822, 15.203], [7.898, 4.867, 14.449], [3.244, 8.47, 15.086], [6.993, 10.353, 16.737], [8.414, 9.445, 20.082], [0.252, 4.133, 18.215], [4.726, 3.114, 14.834], [4.774, 7.664, 16.148], [7.685, 0.141, 14.816], [0.766, 2.079, 14.189], [0.341, 9.902, 15.634], [4.515, 5.874, 18.552], [2.492, 6.039, 12.593], [0.091, 4.876, 13.483]]}, "run_times": ["melt and quench of 2 cells with the learned potential PET-MAD, 64 runs (169 atoms): 1,965 to 6,290 s each on 4 vCPUs (AMD EPYC, Intel Xeon).", "r²SCAN relaxation, 128 runs (169 atoms): 113 to 1,026 s each on 16 vCPUs (AMD EPYC, Intel Xeon).", "HSE06 single point, 4 runs (169 atoms): 698 to 1,092 s each on 16 vCPUs (AMD EPYC, Intel Xeon)."]}